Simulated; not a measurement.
{"formula": "BaMgB2O5", "space_group": "C2", "property": "electric field gradients and quadrupole couplings", "method": {"name": "r²SCAN", "program": "dft", "known_error": "In our tests on 74 crystals, 83 quadrupole couplings of various elements lay typically 10% from the measured ones, and within 25% four times in five, though small ones can be far off."}, "notes": ["The gradients are for atoms at rest. Vzz is the tensor's principal value of largest size. A coupling is the size of eQVzz/h, for the isotope's tabulated quadrupole moment Q (Stone, IAEA, INDC(NDS)-0833, 2021). A site's number counts its element's sites in the structure's order.", "The remaining notes are on the crystal's structure and ground state.", "The gap in r²SCAN is typically 20 to 30% too narrow, by our tests."], "values": {"sites": {"Ba": {"Vzz_1e21_V_per_m2": -8.39, "asymmetry": 0.39, "isotope": "137Ba", "quadrupole_coupling_size_MHz": 47.9, "highest_NQR_line_MHz": 24.5}, "Mg": {"Vzz_1e21_V_per_m2": 3.84, "asymmetry": 0.09, "isotope": "25Mg", "quadrupole_coupling_size_MHz": 18.5, "highest_NQR_line_MHz": 5.53}, "B": {"Vzz_1e21_V_per_m2": 2.66, "asymmetry": 0.44, "Vzz_axis": "at 89° to its shortest bond (to O)", "isotope": "11B", "quadrupole_coupling_size_MHz": 2.61, "highest_NQR_line_MHz": 1.35}, "O1": {"Vzz_1e21_V_per_m2": 8.24, "asymmetry": 0.31, "isotope": "17O", "quadrupole_coupling_size_MHz": 5.1, "highest_NQR_line_MHz": 1.5}, "O2": {"Vzz_1e21_V_per_m2": -6.68, "asymmetry": 0.54, "isotope": "17O", "quadrupole_coupling_size_MHz": 4.13, "highest_NQR_line_MHz": 1.18}, "O3": {"Vzz_1e21_V_per_m2": -6.47, "asymmetry": 0.49, "isotope": "17O", "quadrupole_coupling_size_MHz": 4.01, "highest_NQR_line_MHz": 1.15}}}, "structure": {"cell": {"a": 6.405, "b": 9.217, "c": 4.037, "beta": 97.75}, "sites": [["Ba", "2a", 0, 0, 0], ["Mg", "2b", 0, 0.4032, 0.5], ["B", "4c", 0.1725, 0.6931, 0.3741], ["O", "2b", 0, 0.7618, 0.5], ["O", "4c", 0.1979, 0.2793, 0.7798], ["O", "4c", 0.2067, 0.5485, 0.4127]], "relaxed_in": "r²SCAN", "starting_structure": "a calculated one, made by putting other elements into a structure from the Materials Project or the Crystallography Open Database and relaxing it with the learned potential PET-OMat"}, "ground_state": {"method": "r²SCAN", "program": "dft", "energy_above_hull_meV_per_atom": 25, "magnetic_order": "none"}, "notes_on_the_results": {"notes": ["By Löwdin's projections, B's p orbital along the axis of Vzz holds 0.55 electrons, and the two across it 0.64 each on average. These counts move charge from anions to cations, so they compare only between sites with like neighbours, and to about 0.03 electron. In our tests an imbalance of under 0.2 electron followed the gradient poorly.", "The remaining notes are on the crystal's structure and ground state.", "The crystal lies 25 meV per atom above another structure of this formula, one built by analogy with a form of SrMgB₂O₅, in space group P2_1/c."]}, "run_times": {"this_property": ["r²SCAN single point with electric field gradients (9 atoms, 324 k-points): 15 s on 4 vCPUs (AMD EPYC).", "r²SCAN single point (9 atoms, 324 k-points): 23 s on 4 vCPUs (AMD EPYC).", "Together these used 2.5 vCPU-minutes."]}}